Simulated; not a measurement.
{"formula": "CsLiPu2S4", "space_group": "Cmcm", "property": "orbital make-up of the electronic states", "method": {"name": "r²SCAN+rVV10, with Löwdin's projections of the states", "program": "our DFT code", "known_error": "In our tests on 61 crystals, our DFT code and VASP agreed within 0.05 eV on a centre and 1 point on a share nine times in ten, but another choice of orbitals often changes a share by 10 to 60% of itself, and typically moves a centre by 0.1 eV, or by 0.3 for an early metal's d and 0.7 for a metal's p."}, "notes": ["Our DFT code projects the states on free atoms' orbitals, made orthogonal by Löwdin's method, and our own script averages over energy, so counts and shares are approximate.", "A shell's centre is the mean energy of the middle 80% of its filled states, over all its element's atoms, and its marks are the means around their 10% and 90% points. Its count includes its share of the bonds, so a formally empty shell has one too.", "Energies are from the valence-band top, and states are counted down to −12 eV, or −17 for Cs 5p, Pu 6d and S 3p. A shell may have gaps between its marks, so its centre is a mean and needn't be a level. Weight in a distant band can pull a mark far out, and the centre too.", "In reality the 5f states of Pu are much changed by spin–orbit coupling and by correlation, which are left out, so their figures are only a rough guide.", "The shares of the highest filled and the lowest empty state are means over any states that are degenerate with them. Those within 0.3 eV can differ, since a flatter band nearby can outweigh that state.", "The rest of the states lies in shells that aren't named, such as most elements' outer s, or in no orbital, as between the atoms. Most metals' empty p shells aren't projected on, so their neighbours' counts and shares take in part of that weight.", "The empty d shell of Cs isn't projected on, so the other atoms' shares take in part of that weight.", "The d shell of Pu is wide enough to take in part of the neighbours' states, so its weight in the filled states can be too high.", "These states are calculated without spin–orbit coupling, which would split Cs 5p.", "The remaining notes are on the crystal's structure and ground state.", "A partly filled 5f shell has several states in r²SCAN, and a calculation can end in one that is up to 0.1 eV per atom above the lowest, with another gap and another ranking of the magnetic orders.", "r²SCAN puts the filled 5f levels of plutonium too high and the empty ones too low, so the real gap may be much wider than r²SCAN's.", "The ground state's two gaps alone don't show whether spin–orbit coupling has inverted the bands.", "r²SCAN+rVV10 can choose the wrong magnetic order, or give one to a crystal that really has none."], "caution": "The crystal's structure or ground state is in some doubt; see the notes after the results.", "structure": {"cell": {"a": 4.132, "b": 14.099, "c": 14.15}, "sites": [["Cs", "4c", 0, 0.1067, 0.25], ["Li", "4c", 0, 0.829, 0.25], ["Pu", "8f", 0, 0.3683, 0.0578], ["S", "4a", 0, 0, 0], ["S", "4c", 0, 0.4136, 0.25], ["S", "8f", 0, 0.2545, 0.6037]], "relaxed_in": "r²SCAN+rVV10", "starting_structure": "a calculated one from the Alexandria database"}, "values": {"filled_shells": {"Cs 5p": {"electrons_per_atom": 5.9, "centre_eV": -8.7, "lower_mark_eV": -9.0, "upper_mark_eV": -8.1}, "Pu 6d": {"electrons_per_atom": 2.0, "centre_eV": null, "lower_mark_eV": null, "upper_mark_eV": -2.4}, "Pu 5f": {"electrons_per_atom": 5.3, "centre_eV": -1.03, "lower_mark_eV": -2.4, "upper_mark_eV": -0.5}, "S 3p": {"electrons_per_atom": 4.7, "centre_eV": -3.08, "lower_mark_eV": -4.3, "upper_mark_eV": -2.1}}, "shares_within_0.3_eV_of_the_valence_band_top_percent": {"Pu 5f": 65, "S 3p": 30, "Pu 6d": 3, "the rest": 2}, "shares_within_0.3_eV_of_the_conduction_band_bottom_percent": {"Pu 5f": 89, "Pu 6d": 7, "S 3p": 2, "the rest": 2}, "shares_of_the_highest_filled_state_percent": {"Pu 5f": 55, "S 3p": 43, "the rest": 2}, "shares_of_the_lowest_empty_state_percent": {"Pu 6d": 44, "Pu 5f": 44, "S 3p": 2, "the rest": 9}, "other_spins_edge_below_the_valence_band_top_eV": 1.76, "other_spins_edge_above_the_conduction_band_bottom_eV": 0.91, "top_and_bottom_have_opposite_spins": false}, "ground_state": {"method": "r²SCAN+rVV10", "program": "our DFT code", "energy_above_hull_meV_per_atom": 0, "magnetic_order": "ferromagnetic"}, "notes_on_the_results": {"notes": ["Part of Pu 6d lies far down, among the s bands, which pull its lower mark down to −12.9 eV, and can pull its centre too, which comes out at −5.14 eV, so neither is given as a value.", "The highest energy at which Cs 5p holds most of the states is −8.33 eV, and the next band begins 3.30 eV above that.", "The remaining notes are on the crystal's structure and ground state.", "The ground state's moments on plutonium are the spins alone, without the orbital moments that spin–orbit coupling brings. The real moments on plutonium, and their order, may be quite different, or they may vanish.", "The gap depends on the magnetic order: on the k-points of the final runs in r²SCAN+rVV10, an order with opposed spins at +1.8 meV per Pu has a gap about 0.7 eV wider than the given order's."]}, "run_times": {"this_property": ["Our DFT code, r²SCAN+rVV10 single point with density of states (16 atoms, 192 k-points, 784-point k-mesh for the density of states, spin-polarised): 9.2 min on 16 vCPUs (Intel Xeon)."]}}